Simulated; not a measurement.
{"formula": "Ni6GeB2", "space_group": "Immm", "property": "plasma frequency and Fermi velocity", "method": {"name": "r²SCAN", "program": "The DFT code and BoltzTraP2 26.3.1", "known_error": "In our tests on 28 metals, its plasma frequencies missed the measured ones by 13% in the median and were mostly too high, most of all in the magnets Fe and FeSn, at 1.7 and 2.6 times the measured."}, "notes": ["BoltzTraP2 interpolated the bands from 3736 irreducible k-points. The sums over the Fermi surface are at 300 K, without spin–orbit coupling. The plasma frequency is Drude's, unscreened. All electrons are taken to have one mean free path λ, which isn't calculated. Correlations that make electrons heavier are left out."], "values": {"plasma_frequency_eV": 2.94, "rms_fermi_velocity_1e5_m_per_s": 2.35, "resistivity_times_mean_free_path_1e-16_ohm_m2": 15.0, "lowest_plasma_frequency_eV": 2.81, "highest_plasma_frequency_eV": 3.05, "resistivity_times_mean_free_path_along_best_axis_1e-16_ohm_m2": 14.3, "resistivity_times_mean_free_path_along_worst_axis_1e-16_ohm_m2": 15.5}, "structure": {"cell": {"a": 6.68, "b": 6.86, "c": 7.583}, "sites": [["Ni", "8l", 0, 0.2039, 0.2408], ["Ni", "8m", 0.3113, 0, 0.327], ["Ni", "8n", 0.2962, 0.1885, 0], ["Ge", "2a", 0, 0, 0], ["Ge", "2c", 0.5, 0.5, 0], ["B", "4g", 0, 0.352, 0], ["B", "4j", 0.5, 0, 0.1202]], "relaxed_in": "r²SCAN", "starting_structure": "a calculated one from the Alexandria database"}, "ground_state": {"method": "r²SCAN", "program": "dft", "energy_above_hull_meV_per_atom": 45, "magnetic_order": "none"}, "notes_on_the_results": {"notes": ["The plasma frequency is 3.05 eV along b, 2.96 along a and 2.81 along c, with a root mean square of 2.94. On their own k-mesh, these sums have 0.58 states per eV and atom at the Fermi level.", "The resistivity times λ is 14.3 × 10⁻¹⁶ Ω m² along b, 15.4 along c and 15.5 along a, with a harmonic mean of 15.0."]}, "run_times": {"this_property": ["r²SCAN single point with band energies, 15 runs (18 atoms, 256 k-points): from 15 s (bands at 216 k-points) to 97 s (bands at 512 k-points) on 16 vCPUs, summing to 14 min.", "BoltzTraP2, band interpolation and Boltzmann transport, 4 runs (18 atoms, 8 bands): from 4 s (77 irreducible k-points) to 11 s (1,331 irreducible k-points) on 4 vCPUs (AMD EPYC), summing to 24 s.", "BoltzTraP2, band interpolation and Boltzmann transport (18 atoms, 9 bands, 3,736 irreducible k-points): 59 s on 32 vCPUs (AMD EPYC).", "Together these used 4.3 vCPU-hours."]}}